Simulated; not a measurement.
{"material": "amorphous Sc₂O₃ on monolayer MoS₂", "family": "amorphous insulators on monolayer channels", "design": {"channel": "MoS2", "host": "Sc", "guest": null, "share": 0.2, "nitrogen": 0}, "what": "one periodic stack of amorphous Sc₂O₃ and monolayer MoS₂, with two interfaces", "formula": "Mo12Sc46H8O73S24", "method": "A stack is periodic, with one perfect trigonal prismatic sheet of 12 formula units between the two faces of a film of the insulator. The film was melted and quenched alone by the learned potential PET-MAD, with every mass set to 25 u, and four hydrogens on each face, which extra anions balance (two H₂O in an oxide). Restraints kept it within 21 Å, the anions apart, and each hydrogen on an anion near its face. That potential, with D3's dispersion, laid the sheet on the film and set the stack's height. Then r²SCAN+rVV10 relaxed its atoms for up to about eight steps at Γ, and r²SCAN at one other k-point lined up the sheet and the film's middle by the potentials at their atoms. The insulator's edges are medians over 6 cells of the glass alone, which PET-MAD quenched and r²SCAN relaxed. They are from PBE0 with 1/ε∞ of exact exchange, in one snapshot of PET-MAD's zero-point and 300 K vibrations. The sheet is cut from the 2H crystal, as r²SCAN+rVV10 relaxes that. Its edges are the free sheet's in HSE06, each moved as spin–orbit coupling moves r²SCAN's. The code is our DFT code, but for the crystal, the spin–orbit shifts and the glass's ε∞, which are VASP's.", "check_against_measurements": {"summary": "This method failed its check, against 20 barriers for holes by photoemission on MoS₂ and WS₂ of one or more layers. A change of insulator was 1.31 eV off (root mean square), where 0.5 was allowed and predicting no change gives 1.28. The values were 1.0 eV off, and the worst, one each of TiO₂ and ZnO, 2.5 eV. Three changes of channel on silica were 0.95 eV off, against 0.57. Six conduction edges by internal photoemission were from 0.4 eV too low to 1.4 eV too high. These figures are from before hydrogen was tethered to the anions in the melt. The channel's gap, which the barrier for electrons subtracts, is unchecked, as are the density, the permittivity and the bonds.", "properties": {}}, "caveats": ["The barriers rest on the dipoles of the film's faces, which the potential and the assumed amount of hydrogen set, and the standard errors leave that out. The potential feels no long-range field, and nothing keeps a film unpolarised. So a stack's barriers are for the film's middle, between faces whose own can differ by 2 eV. An insulator that is grown on a sheet may meet it quite differently, and its screening of the sheet's gap isn't included.", "A stack has a gap if r²SCAN gives it over 0.3 eV at its one k-point. The others are averaged in, and the mean is unsound if they are the majority.", "By our own rule, a cell is partly crystallised if its cations' strongest Bragg peak is over half a perfect crystal's. Glassy ones have 0.15 to 0.4 of it, and some lie between.", "The hybrid's gaps of these glasses can miss those of real films by about 2 eV either way. Silica's is 9.9 eV against a measured 8.9 (Afanas'ev and Stesmans, 2000).", "The quick quench leaves defects in some films, such as molecules of water, or silicon with under four anions."], "this_stack": {"electron_barrier_ev": 2.38, "hole_barrier_ev": 1.309, "r2scan_gap_at_one_k_point_ev": 2.034}, "mean_of_all_stacks": {"electron_barrier_ev": 2.742, "hole_barrier_ev": 0.947, "percent_with_a_gap": 100.0}, "partly_crystallised": false, "strongest_bragg_peak_of_the_cations": 0.403, "closest_pair_across_without_hydrogen": {"atoms": "S–O", "angstrom": 2.95}, "hydrogens_on_no_anion": 0, "oxygens_with_two_or_more_hydrogens": 0, "quench_ps": 13.8, "structure_from_learned_potential": {"lattice_angstrom": [[11.0, 0.0, 0.0], [-5.5, 9.526, 0.0], [0.0, 0.0, 22.102]], "sites_fractional": [["Mo", 0.158, 0.6375, 0.066], ["S", 0.8224, 0.3035, 0.9951], ["S", 0.822, 0.3026, 0.1356], ["Mo", 0.3233, 0.9705, 0.0648], ["S", 0.9899, 0.6343, 0.9967], ["S", 0.9901, 0.6374, 0.1361], ["Mo", 0.156, 0.1348, 0.0634], ["S", 0.8223, 0.8018, 0.9952], ["S", 0.8232, 0.8039, 0.1357], ["Mo", 0.3228, 0.4709, 0.0646], ["S", 0.9887, 0.136, 0.9937], ["S", 0.9906, 0.1342, 0.1332], ["Mo", 0.4904, 0.8046, 0.0651], ["S", 0.1566, 0.4712, 0.9946], ["S", 0.1566, 0.4701, 0.1358], ["Mo", 0.4897, 0.3027, 0.065], ["S", 0.1569, 0.9689, 0.9941], ["S", 0.1571, 0.9708, 0.1351], ["Mo", 0.6557, 0.6368, 0.0659], ["S", 0.3239, 0.3043, 0.9941], ["S", 0.32, 0.3012, 0.1329], ["Mo", 0.8215, 0.9688, 0.0643], ["S", 0.4906, 0.6379, 0.9948], ["S", 0.4887, 0.6374, 0.1358], ["Mo", 0.656, 0.1358, 0.0651], ["S", 0.3233, 0.8035, 0.9949], ["S", 0.3245, 0.8057, 0.1354], ["Mo", 0.8221, 0.4693, 0.0663], ["S", 0.4904, 0.1367, 0.9944], ["S", 0.4897, 0.1367, 0.1354], ["Mo", 0.9905, 0.8038, 0.0654], ["S", 0.657, 0.4709, 0.996], ["S", 0.6555, 0.4696, 0.1362], ["Mo", 0.9897, 0.3032, 0.0648], ["S", 0.6556, 0.9699, 0.994], ["S", 0.6568, 0.9707, 0.1355], ["O", 0.7667, 0.8798, 0.2798], ["O", 0.2504, 0.4814, 0.2891], ["O", 0.3855, 0.0242, 0.375], ["O", 0.6281, 0.2055, 0.2831], ["O", 0.4548, 0.4193, 0.2542], ["Sc", 0.1037, 0.7948, 0.8043], ["Sc", 0.6437, 0.8538, 0.8026], ["Sc", 0.4054, 0.0184, 0.7737], ["Sc", 0.2423, 0.4136, 0.7799], ["Sc", 0.7178, 0.4017, 0.7851], ["Sc", 0.1418, 0.2939, 0.4407], ["O", 0.6822, 0.7463, 0.6371], ["Sc", 0.5101, 0.5845, 0.7018], ["O", 0.5248, 0.918, 0.7405], ["Sc", 0.453, 0.6837, 0.4398], ["O", 0.0655, 0.0501, 0.6891], ["O", 0.8058, 0.1616, 0.3564], ["Sc", 0.152, 0.2545, 0.6486], ["O", 0.5525, 0.1989, 0.8166], ["O", 0.4187, 0.6138, 0.781], ["O", 0.3689, 0.0668, 0.6882], ["Sc", 0.8299, 0.2658, 0.443], ["O", 0.307, 0.2161, 0.6028], ["O", 0.6644, 0.7254, 0.4431], ["O", 0.8842, 0.497, 0.6227], ["O", 0.9533, 0.2425, 0.2554], ["O", 0.1466, 0.5209, 0.7545], ["Sc", 0.9892, 0.8354, 0.4237], ["Sc", 0.0072, 0.7166, 0.5667], ["O", 0.6812, 0.5037, 0.8549], ["Sc", 0.5605, 0.9824, 0.5123], ["O", 0.8611, 0.6563, 0.3797], ["Sc", 0.8363, 0.3294, 0.2895], ["O", 0.2174, 0.0083, 0.7856], ["Sc", 0.99, 0.5302, 0.7139], ["O", 0.9041, 0.5901, 0.7786], ["O", 0.0742, 0.2513, 0.7401], ["O", 0.3171, 0.4791, 0.4228], ["Sc", 0.0629, 0.5654, 0.4349], ["O", 0.5729, 0.2437, 0.6107], ["Sc", 0.5002, 0.2817, 0.2936], ["O", 0.1773, 0.7139, 0.2664], ["O", 0.856, 0.5021, 0.2569], ["O", 0.6885, 0.7327, 0.7498], ["Sc", 0.2895, 0.9224, 0.2837], ["O", 0.1034, 0.1947, 0.3568], ["Sc", 0.3964, 0.4073, 0.5475], ["Sc", 0.9098, 0.0805, 0.3183], ["O", 0.2668, 0.2468, 0.4886], ["O", 0.4106, 0.6848, 0.6641], ["O", 0.537, 0.4784, 0.6186], ["Sc", 0.7075, 0.4687, 0.4193], ["O", 0.1053, 0.8708, 0.334], ["Sc", 0.7541, 0.584, 0.6466], ["O", 0.9564, 0.4628, 0.3615], ["O", 0.3823, 0.2693, 0.3694], ["O", 0.4767, 0.6215, 0.5297], ["O", 0.853, 0.4553, 0.4774], ["O", 0.4966, 0.6752, 0.346], ["O", 0.9611, 0.8561, 0.7693], ["O", 0.7851, 0.0248, 0.6572], ["O", 0.9892, 0.7844, 0.8785], ["Sc", 0.5809, 0.0561, 0.3504], ["Sc", 0.3957, 0.4586, 0.3415], ["Sc", 0.8756, 0.1859, 0.7199], ["O", 0.8836, 0.9216, 0.3785], ["O", 0.6391, 0.258, 0.4081], ["Sc", 0.3258, 0.6884, 0.3085], ["O", 0.9267, 0.8795, 0.5047], ["Sc", 0.8577, 0.1149, 0.573], ["Sc", 0.3416, 0.6724, 0.5762], ["O", 0.1454, 0.6408, 0.579], ["Sc", 0.4624, 0.2973, 0.6693], ["O", 0.7035, 0.9229, 0.5393], ["O", 0.8389, 0.0161, 0.7738], ["O", 0.4574, 0.8965, 0.2927], ["Sc", 0.5814, 0.8835, 0.6573], ["O", 0.1841, 0.0103, 0.4416], ["O", 0.3401, 0.3771, 0.7093], ["Sc", 0.4286, 0.2016, 0.4459], ["O", 0.6103, 0.9558, 0.4271], ["Sc", 0.2053, 0.0856, 0.3506], ["O", 0.7412, 0.1979, 0.5288], ["Sc", 0.0442, 0.4365, 0.5728], ["Sc", 0.2847, 0.8779, 0.4432], ["Sc", 0.1357, 0.0538, 0.5321], ["O", 0.1903, 0.2513, 0.8415], ["Sc", 0.8035, 0.7129, 0.8279], ["Sc", 0.7131, 0.3769, 0.5514], ["Sc", 0.3179, 0.714, 0.7467], ["O", 0.631, 0.4525, 0.7187], ["O", 0.0597, 0.4098, 0.4806], ["O", 0.3809, 0.7867, 0.495], ["Sc", 0.9899, 0.6437, 0.3085], ["O", 0.1759, 0.9237, 0.5874], ["O", 0.3038, 0.8295, 0.8162], ["O", 0.7084, 0.7972, 0.8692], ["O", 0.3119, 0.1125, 0.2702], ["O", 0.9684, 0.2881, 0.6361], ["O", 0.2525, 0.7035, 0.3911], ["O", 0.0821, 0.7412, 0.4742], ["O", 0.9265, 0.1485, 0.4683], ["O", 0.7832, 0.6065, 0.5542], ["O", 0.5604, 0.3843, 0.4925], ["O", 0.418, 0.0516, 0.5033], ["O", 0.2335, 0.4434, 0.5859], ["O", 0.1529, 0.751, 0.7144], ["Sc", 0.6916, 0.7239, 0.5415], ["Sc", 0.143, 0.9204, 0.6819], ["Sc", 0.0656, 0.0736, 0.7827], ["O", 0.4702, 0.9199, 0.5988], ["O", 0.8289, 0.3293, 0.7434], ["Sc", 0.8524, 0.8821, 0.695], ["Sc", 0.3966, 0.0576, 0.5973], ["O", 0.9386, 0.7705, 0.6494], ["O", 0.6047, 0.5001, 0.3494], ["O", 0.0397, 0.1312, 0.5767], ["Sc", 0.704, 0.718, 0.3502], ["Sc", 0.7925, 0.9487, 0.4513], ["H", 0.9799, 0.2457, 0.2137], ["H", 0.71, 0.8652, 0.2444], ["H", 0.3818, 0.3891, 0.2243], ["H", 0.1571, 0.4077, 0.2786], ["H", 0.6037, 0.4828, 0.8812], ["H", 0.5256, 0.2052, 0.8576], ["H", 0.2312, 0.2468, 0.8793], ["H", 0.9911, 0.7499, 0.9183]]}, "structure_after_r2scan": {"lattice_angstrom": [[11.0, 0.0, 0.0], [-5.5, 9.526, 0.0], [0.0, 0.0, 22.102]], "sites_fractional": [["Mo", 0.1479, 0.5845, 0.063], ["S", 0.8129, 0.2508, 0.9931], ["S", 0.8127, 0.2511, 0.1341], ["Mo", 0.314, 0.9172, 0.0642], ["S", 0.9797, 0.5836, 0.9935], ["S", 0.9824, 0.5841, 0.1343], ["Mo", 0.1464, 0.0834, 0.0637], ["S", 0.8133, 0.7497, 0.9941], ["S", 0.8133, 0.7504, 0.1353], ["Mo", 0.3143, 0.4179, 0.0628], ["S", 0.9796, 0.083, 0.9927], ["S", 0.9798, 0.0832, 0.1342], ["Mo", 0.4809, 0.7512, 0.0625], ["S", 0.1468, 0.4171, 0.9923], ["S", 0.1482, 0.4183, 0.1334], ["Mo", 0.4801, 0.2501, 0.0644], ["S", 0.1477, 0.9174, 0.9939], ["S", 0.1475, 0.9176, 0.1353], ["Mo", 0.6468, 0.5837, 0.0644], ["S", 0.314, 0.2498, 0.9928], ["S", 0.3121, 0.2504, 0.1335], ["Mo", 0.8131, 0.9167, 0.0637], ["S", 0.4819, 0.5841, 0.9921], ["S", 0.4799, 0.5855, 0.1337], ["Mo", 0.6464, 0.0838, 0.0639], ["S", 0.3139, 0.7519, 0.9923], ["S", 0.3149, 0.7497, 0.1339], ["Mo", 0.8135, 0.4177, 0.0641], ["S", 0.48, 0.0838, 0.9933], ["S", 0.4802, 0.0834, 0.1352], ["Mo", 0.9805, 0.7506, 0.0645], ["S", 0.6461, 0.4162, 0.9942], ["S", 0.6469, 0.417, 0.1354], ["Mo", 0.98, 0.2505, 0.0633], ["S", 0.648, 0.9189, 0.9926], ["S", 0.6461, 0.9165, 0.1342], ["O", 0.7593, 0.8998, 0.2818], ["O", 0.2505, 0.4957, 0.2888], ["O", 0.3889, 0.0383, 0.376], ["O", 0.6321, 0.22, 0.2825], ["O", 0.4456, 0.4216, 0.2525], ["Sc", 0.105, 0.8072, 0.8036], ["Sc", 0.6465, 0.868, 0.8036], ["Sc", 0.4089, 0.0322, 0.7743], ["Sc", 0.2463, 0.4295, 0.7809], ["Sc", 0.7224, 0.4174, 0.7849], ["Sc", 0.1437, 0.3086, 0.4414], ["O", 0.6862, 0.7624, 0.6382], ["Sc", 0.5135, 0.5993, 0.7025], ["O", 0.5281, 0.9324, 0.7417], ["Sc", 0.4541, 0.6953, 0.4402], ["O", 0.0681, 0.0643, 0.6902], ["O", 0.8117, 0.1838, 0.3558], ["Sc", 0.155, 0.2708, 0.6497], ["O", 0.5547, 0.2154, 0.8165], ["O", 0.4225, 0.6297, 0.7814], ["O", 0.3746, 0.0828, 0.6884], ["Sc", 0.8295, 0.2793, 0.4434], ["O", 0.3093, 0.2314, 0.604], ["O", 0.666, 0.7407, 0.443], ["O", 0.8869, 0.5133, 0.6225], ["O", 0.9602, 0.2584, 0.2551], ["O", 0.1503, 0.5355, 0.7538], ["Sc", 0.9929, 0.8516, 0.4231], ["Sc", 0.0112, 0.732, 0.5677], ["O", 0.6866, 0.5165, 0.8567], ["Sc", 0.5663, 0.0003, 0.5125], ["O", 0.8615, 0.6723, 0.3793], ["Sc", 0.8406, 0.3456, 0.2886], ["O", 0.22, 0.0216, 0.7845], ["Sc", 0.9933, 0.5437, 0.712], ["O", 0.905, 0.6054, 0.7751], ["O", 0.0782, 0.2667, 0.7414], ["O", 0.319, 0.4928, 0.4228], ["Sc", 0.0624, 0.5811, 0.4336], ["O", 0.5747, 0.2609, 0.6098], ["Sc", 0.5082, 0.3002, 0.2959], ["O", 0.179, 0.731, 0.2662], ["O", 0.8538, 0.5161, 0.2557], ["O", 0.6922, 0.7473, 0.7513], ["Sc", 0.293, 0.9382, 0.2867], ["O", 0.1063, 0.2114, 0.3576], ["Sc", 0.4004, 0.4226, 0.5484], ["Sc", 0.9121, 0.0981, 0.3191], ["O", 0.2698, 0.2623, 0.4896], ["O", 0.4148, 0.7008, 0.6647], ["O", 0.5414, 0.4945, 0.6191], ["Sc", 0.7073, 0.4862, 0.4195], ["O", 0.1075, 0.8862, 0.3359], ["Sc", 0.7583, 0.6001, 0.648], ["O", 0.9621, 0.484, 0.3583], ["O", 0.3845, 0.285, 0.3703], ["O", 0.4797, 0.637, 0.5305], ["O", 0.8528, 0.4709, 0.4751], ["O", 0.4969, 0.6891, 0.3462], ["O", 0.9633, 0.873, 0.7739], ["O", 0.7896, 0.0404, 0.6582], ["O", 0.9867, 0.7713, 0.8801], ["Sc", 0.5847, 0.0716, 0.3502], ["Sc", 0.3962, 0.4721, 0.3405], ["Sc", 0.8793, 0.2013, 0.7211], ["O", 0.8869, 0.9386, 0.3784], ["O", 0.6392, 0.2763, 0.4062], ["Sc", 0.3257, 0.7024, 0.3088], ["O", 0.9298, 0.898, 0.5041], ["Sc", 0.8605, 0.1314, 0.5746], ["Sc", 0.3472, 0.6916, 0.5767], ["O", 0.1488, 0.6552, 0.5794], ["Sc", 0.4644, 0.3118, 0.67], ["O", 0.7072, 0.9388, 0.5404], ["O", 0.8412, 0.0307, 0.7745], ["O", 0.4601, 0.9101, 0.2935], ["Sc", 0.585, 0.8991, 0.6583], ["O", 0.188, 0.0268, 0.4418], ["O", 0.3426, 0.393, 0.7095], ["Sc", 0.4313, 0.2176, 0.4466], ["O", 0.6234, 0.9837, 0.428], ["Sc", 0.208, 0.1023, 0.3509], ["O", 0.7451, 0.2157, 0.5296], ["Sc", 0.0521, 0.4512, 0.5719], ["Sc", 0.287, 0.8931, 0.4444], ["Sc", 0.1379, 0.0696, 0.5325], ["O", 0.1964, 0.2656, 0.8424], ["Sc", 0.8053, 0.7256, 0.8287], ["Sc", 0.7173, 0.3951, 0.5518], ["Sc", 0.3208, 0.7287, 0.747], ["O", 0.6326, 0.4674, 0.7194], ["O", 0.0603, 0.4261, 0.4793], ["O", 0.3871, 0.804, 0.4946], ["Sc", 0.9896, 0.66, 0.3072], ["O", 0.1794, 0.9398, 0.5876], ["O", 0.3053, 0.8433, 0.8164], ["O", 0.7114, 0.8105, 0.8706], ["O", 0.3179, 0.1275, 0.2716], ["O", 0.9735, 0.3061, 0.6375], ["O", 0.2545, 0.7202, 0.3913], ["O", 0.0835, 0.7565, 0.4747], ["O", 0.9302, 0.1652, 0.4691], ["O", 0.7885, 0.6249, 0.5549], ["O", 0.5633, 0.4025, 0.4929], ["O", 0.422, 0.0675, 0.5036], ["O", 0.2377, 0.4586, 0.5859], ["O", 0.1568, 0.7664, 0.7144], ["Sc", 0.6936, 0.7396, 0.5428], ["Sc", 0.1491, 0.9379, 0.6822], ["Sc", 0.07, 0.0899, 0.7837], ["O", 0.4743, 0.9346, 0.599], ["O", 0.8322, 0.3456, 0.7427], ["Sc", 0.8558, 0.8973, 0.6965], ["Sc", 0.4007, 0.0732, 0.5973], ["O", 0.943, 0.7869, 0.6513], ["O", 0.6056, 0.5154, 0.3467], ["O", 0.043, 0.1489, 0.5772], ["Sc", 0.7047, 0.7357, 0.3502], ["Sc", 0.7993, 0.9649, 0.453], ["H", 0.0019, 0.2712, 0.2156], ["H", 0.692, 0.8888, 0.2512], ["H", 0.3644, 0.3768, 0.2267], ["H", 0.1552, 0.4205, 0.2827], ["H", 0.6091, 0.4948, 0.8831], ["H", 0.5265, 0.2274, 0.8564], ["H", 0.2421, 0.2601, 0.8786], ["H", 0.975, 0.7019, 0.9098]]}, "definitions": "The barrier for holes is the channel's valence edge less the insulator's, and that for electrons is the insulator's conduction edge less the channel's. By our own rule, the glass's valence edge passes over one filled level for every 20 anions, which in oxides usually puts it 0.2 to 0.7 eV under the highest, and with nitrogen can put it further. Its conduction edge passes over up to as many empty levels that are spread over fewer than ten atoms.", "run_times": ["r²SCAN and HSE06 on the channel in our DFT code, 2 runs (3 to 12 atoms): 8 to 30 s each on 16 vCPUs (AMD EPYC, Intel Xeon).", "melt, quench and vibrations of the glass with PET-MAD, 6 runs (105 atoms): 959 to 2,937 s each on 4 vCPUs (AMD EPYC, Intel Xeon).", "r²SCAN relaxation of the glass in our DFT code, 6 runs (105 atoms): 75 to 466 s each on 16 vCPUs (AMD EPYC, Intel Xeon).", "levels of the glass in our DFT code, once with HSE06 and twice with dielectric-dependent PBE0, 6 runs (105 atoms): 253 to 497 s each on 16 vCPUs (AMD EPYC).", "melt and quench of the film with PET-MAD, 16 runs (127 atoms): 1,315 to 2,535 s each on 4 vCPUs (AMD EPYC, Intel Xeon).", "relaxation of the sheet on the film with PET-MAD and D3, 16 runs (163 atoms): 254 to 570 s each on 4 vCPUs (AMD EPYC, Intel Xeon).", "r²SCAN+rVV10 relaxation of the stack in our DFT code, 16 runs (163 atoms): 51 to 267 s each on 16 vCPUs (AMD EPYC, Intel Xeon)."]}